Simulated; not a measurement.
{"formula": "Mg3ZnO4", "space_group": "Cm", "property": "point defect", "of": {"defect": "Ho on Zn's site"}, "method": {"name": "r²SCAN supercell at one k-point, searched from several starting structures in PBEsol, corrected for its size, and set against HSE06's band edges, with the 4f electrons of Ho held in the core, as many as Ho³⁺ has", "program": "VASP 6.6.1, with our DFT code for the band edges and the permittivity, and pydefect 0.10.1 for the correction", "known_error": "This sort of defect wasn't checked systematically, but donors' levels deeper than 0.1 eV were 0.4 eV from measured ones on average, and anion vacancies' 0.6 eV; any level at which the 4f shell of Ho gains or loses an electron is missing, and so is any charge that needs one; formation energies were 0.5 eV off for Schottky and Frenkel pairs, nearly all in halides, and a like calculation of neutral oxygen vacancies was 0.8 eV off."}, "notes": ["Charges from +1 to −1 were calculated, in a supercell of 72 atoms whose images lie 9.8 Å apart. There, at one mean-value k-point, away from Γ, VASP relaxed eight defect structures with PBEsol, and then, with r²SCAN, the best at each charge that the defect held. A relaxation stops, often at its first step in the second functional, once it is predicted to gain under 4 meV more in the first or 8 meV in the second, and that gain is counted. One that runs out of steps may have up to 50 meV left. The size correction (after Kumagai and Oba) uses a static permittivity of 5.9 to 7.2 by axis.", "The 4f electrons of Ho are held in the core, so any band edge, level or trapping that they would bring is left out.", "A DX centre isn't ruled out, since the search has missed that deep state of charge −1 in other such donors. Only the nearest neighbours are listed, so longer bonds may be left out. HSE06 often makes so wide a gap too narrow, by a few tenths of an eV or, in the widest, by over 2 eV, so levels may lie further from one edge or both than is given, and one just inside the true gap may be missed. The edges' error also passes into the formation energies of charged states, and of those with a shallow or localised carrier.", "The remaining notes are on the crystal's structure and ground state.", "The gap in r²SCAN is typically 20 to 30% too narrow, by our tests."], "caution": "Some of these results are doubtful; see the notes after them.", "structure": {"cell": {"a": 11.656, "b": 3.274, "c": 5.655, "beta": 119}, "sites": [["Mg", "2a", 0, 0, 0], ["Mg", "2a", 0.2488, 0, 0.915], ["Mg", "2a", 0.498, 0, 0.5028], ["Zn", "2a", 0.7461, 0, 0.4172], ["O", "2a", 0.0554, 0, 0.723], ["O", "2a", 0.3032, 0, 0.3046], ["O", "2a", 0.5503, 0, 0.2197], ["O", "2a", 0.8053, 0, 0.8086]], "relaxed_in": "r²SCAN", "starting_structure": "an ordered model of a disordered alloy, made by putting other elements into a structure from the Materials Project or the Crystallography Open Database and relaxing it with the learned potential PET-OMat"}, "values": {"host_band_gap_eV": 4.32, "stable_charges": [1, 0], "transition_levels": [{"charges": "+1/0", "above_valence_band_eV": 4.21, "below_conduction_band_eV": 0.11, "kind": "shallow donor"}], "formation_energy_with_fermi_level_at_valence_band_top_eV": {"+1": -1.91, "0": 2.3}, "formation_energy_with_fermi_level_in_mid_gap_eV": 0.25, "growth_for_these_energies": {"favours_the_defect": "most", "chemical_potentials_from_elements_at_0_K_eV": {"Ho": -4.96, "Zn": 0.0}, "in_equilibrium_with": ["the phases into which the crystal would decompose, in its place", "elemental Zn", "solid MgO from the Materials Project", "solid Ho₂O₃ from the Materials Project"]}}, "ground_state": {"method": "r²SCAN", "program": "our DFT code", "energy_above_hull_meV_per_atom": 82, "magnetic_order": "none"}, "notes_on_the_results": {"notes": ["Aligned by the mean electrostatic potential, HSE06's valence-band top lies 0.88 eV below r²SCAN's, and its conduction-band bottom 0.25 eV above r²SCAN's, whose gap is 3.20 eV with the supercell's settings. Unless it is said below, a deep level stays put while those edges move, so its depth changes by that edge's shift.", "The level (+1/0) is shallow: no deeper state of its electron was found by a search that began in PBEsol, and a hydrogen-like model with a calculated band mass of 0.33 free-electron masses binds it by roughly 0.11 eV.", "At a charge of +1, it has 4 O at 2.11 to 2.15 Å, where Zn had 4 O at 1.99 Å.", "These energies put the crystal 82 meV per atom above its competing phases of other formulas, so it is taken as level with them, which narrows the chemical potentials' range or fixes them.", "O₂ is taken as no richer than at 1000 K and 1 bar, and all else is at 0 K. With the Fermi level less than 1.91 eV above the valence-band top its energy is below zero, so it would form until it had pushed the Fermi level back. No growth is in equilibrium with so unstable a crystal. Its own atoms' chemical potentials are on average 0.08 eV higher than those that are used, and one element's may be several times that, which would shift the formation energies, but not the levels.", "The remaining notes are on the crystal's structure and ground state.", "Another structure of this formula, one from the Materials Project in space group Pm-3m, lies 60 meV per atom below the crystal."]}, "run_times": {"this_property": ["Our DFT code, r²SCAN single point (8 atoms, 96 k-points): 5 s on 4 vCPUs (AMD EPYC).", "Our DFT code, HSE06 single point (8 atoms, 48 k-points): 14 s on 16 vCPUs (AMD EPYC).", "Our DFT code, r²SCAN single point with band energies (8 atoms, 225 k-points, bands at 4 k-points): 7 s on 4 vCPUs (AMD EPYC).", "Our DFT code, r²SCAN DFPT Γ-point phonons, permittivity and Born charges with their ground state (8 atoms, 96 k-points, further k-points of its own for the field's response): 18 s on 16 vCPUs (Intel Xeon).", "pydefect, finite-size charge corrections, 7 runs: 2 to 3 s each on 4 vCPUs, summing to 15 s.", "Its runs, timed or not, include those on the perfect crystal, and any on an element, but not those behind its hull of competing phases."]}}